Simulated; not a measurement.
{"formula": "Pd3Pt4Ag2", "space_group": "P3m1", "property": "electric field gradients and quadrupole couplings", "method": {"name": "r²SCAN", "program": "our DFT code", "known_error": "These runs use our DFT code's usual PAW data, as the ground state did."}, "notes": ["The gradients are for atoms at rest. Vzz is the tensor's principal value of largest size. A coupling is the size of eQVzz/h, for the isotope's tabulated quadrupole moment Q (Stone, IAEA, INDC(NDS)-0833, 2021). A site's number counts its element's sites in the structure's order.", "Spin–orbit coupling is left out, which can move the gradients at and beside Pt. In our tests it moved some heavy elements' by next to nothing, and Bi's in Bi₂Se₃ by over half.", "The gradients are those of the magnetic state, whose order, uneven filling of the orbitals or slight distortion can give a site a gradient or an asymmetry that the structure's symmetry forbids. Where it makes a site's atoms differ, the largest is given. An NQR line leaves out the hyperfine field of that order, which would split it."], "caution": "Some of these results are doubtful; see the notes after them.", "structure": {"cell": {"a": 2.749, "c": 21.591}, "sites": [["Pd", "1a", 0, 0, 0], ["Pd", "1a", 0, 0, 0.3436], ["Pd", "1b", "1/3", "2/3", 0.6692], ["Pt", "1a", 0, 0, 0.5613], ["Pt", "1a", 0, 0, 0.7781], ["Pt", "1b", "1/3", "2/3", 0.2351], ["Pt", "1b", "1/3", "2/3", 0.4515], ["Ag", "1b", "1/3", "2/3", 0.1095], ["Ag", "1b", "1/3", "2/3", 0.8902]], "relaxed_in": "r²SCAN", "starting_structure": "a calculated one from the Alexandria database"}, "values": {"sites": {"Pd1": {"Vzz_1e21_V_per_m2": -2.41, "asymmetry": 0.0, "isotope": "105Pd", "quadrupole_coupling_size_MHz": 38.5, "highest_NQR_line_MHz": 11.6}, "Pd2": {"Vzz_1e21_V_per_m2": -1.58, "asymmetry": 0.0, "isotope": "105Pd", "quadrupole_coupling_size_MHz": 25.2, "highest_NQR_line_MHz": 7.56}, "Pd3": {"Vzz_1e21_V_per_m2": -2.17, "asymmetry": 0.0, "isotope": "105Pd", "quadrupole_coupling_size_MHz": 34.6, "highest_NQR_line_MHz": 10.4}, "Pt1": {"Vzz_1e21_V_per_m2": -5.58, "asymmetry": 0.0, "Vzz_axis": "along c"}, "Pt2": {"Vzz_1e21_V_per_m2": -8.41, "asymmetry": 0.0, "Vzz_axis": "along c"}, "Pt3": {"Vzz_1e21_V_per_m2": -10.3, "asymmetry": 0.0, "Vzz_axis": "along c (towards a neighbouring Ag)"}, "Pt4": {"Vzz_1e21_V_per_m2": -5.69, "asymmetry": 0.0, "Vzz_axis": "along c"}, "Ag1": {"Vzz_1e21_V_per_m2": -4.02, "asymmetry": 0.0}, "Ag2": {"Vzz_1e21_V_per_m2": -3.4, "asymmetry": 0.0}}}, "ground_state": {"method": "r²SCAN", "program": "our DFT code", "energy_above_hull_meV_per_atom": 74, "magnetic_order": "ferrimagnetic", "kind_of_order_is_decided_in_this_method": false}, "notes_on_the_results": {"notes": ["At Pt4, a coarser mesh of k-points changes the gradient by 5%.", "By Löwdin's projections in our DFT code, Pt2's d orbitals hold 9.02 electrons, and dxy + dx²−y² − (dxz + dyz)/2 − dz² is −0.31, with z along the axis of Vzz; Pt3's d orbitals hold 9.00 electrons, and dxy + dx²−y² − (dxz + dyz)/2 − dz² is −0.34, with z along the axis of Vzz; Pt4's d orbitals hold 8.94 electrons, and dxy + dx²−y² − (dxz + dyz)/2 − dz² is −0.17, with z along the axis of Vzz. These counts move charge from anions to cations, so they compare only between sites with like neighbours, and to about 0.03 electron. A positive imbalance makes Vzz more positive, but uneven p orbitals, which aren't counted, often outweigh it.", "The gradient at Pd1, Pd2, Pd3, Pt1, Pt2, Pt3 and Pt4 is what is left of large parts that cancel. In our repeats of gradients over 0.3 × 10²¹ V/m² that passed our other checks, our DFT code's and VASP's sizes differed by over a quarter at 3 of 36 sites of Pd.", "At Pd1, Pd2, Pd3, Ag1 and Ag2, a coarser mesh of k-points may change the gradient by up to a quarter, or by 0.04 × 10²¹ V/m² where it is small.", "We haven't compared a gradient at Pt1, Pt2, Pt3 and Pt4 with measurement, so the known error doesn't cover it.", "The remaining notes are on the crystal's structure and ground state.", "The magnetic order is undecided, since the lowest states are too close to rank with confidence. Its opposed Pd moments are equal, as in an antiferromagnet, and it counts as ferrimagnetic only because no symmetry relates their sites. DFT often gives a metal weak moments that the real one lacks, so this one's may not be real."]}, "run_times": {"this_property": ["Our DFT code, r²SCAN single point with electric field gradients (9 atoms, 3,468 k-points, spin-polarised): 4.0 min on 16 vCPUs (Intel Xeon).", "Our DFT code, r²SCAN single point with electric field gradients on a coarser k-mesh as a check (9 atoms, 1,521 k-points, spin-polarised): 2.6 min on 16 vCPUs (Intel Xeon).", "Our DFT code, r²SCAN single point (9 atoms, 882 k-points, spin-polarised): 2.0 min on 16 vCPUs (Intel Xeon).", "Together these used 2.3 vCPU-hours."]}}